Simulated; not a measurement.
{"formula": "Hf2Si", "space_group": "P-62m", "property": "Bader charges", "method": {"name": "r²SCAN, with Bader's analysis of the density", "program": "our DFT code", "known_error": "In our tests on over 100 crystals, our DFT code's and VASP's mean charges of an element differed by 0.01 e in the median, and by about 0.3 e at most, in perchlorates, where our DFT code's match a calculation with all the electrons."}, "notes": ["Sites are numbered by element in the order of the structure's list, and are given only where an element's atoms differ by 0.05 e or more.", "A Bader charge is not an oxidation state: in a salt it's usually smaller, and in an alloy it also counts how the atoms share the space.", "Our own script averages the atoms' charges, and gives any maximum of the density on a bond between two like atoms of a non-metal or metalloid to those atoms.", "Electrons between the atoms, as in an electride, count as an atom's unless the density has a maximum there.", "The values leave out spin–orbit coupling."], "caution": "The crystal's structure or ground state is in some doubt; see the notes after the results.", "values": {"mean_charges_e": {"Hf": 1.02, "Si": -2.05}, "charges_of_unlike_sites_e": {"Hf1": 1.1, "Hf2": 0.95, "Si1": -2.2, "Si2": -1.97}, "mean_basin_volumes_Å3": {"Hf": 16.6, "Si": 23.4}}, "structure": {"cell": {"a": 7.264, "c": 3.714}, "sites": [["Hf", "3f", 0.4047, 0, 0], ["Hf", "3g", 0.7445, 0, 0.5], ["Si", "1a", 0, 0, 0], ["Si", "2d", "1/3", "2/3", 0.5]], "relaxed_in": "r²SCAN", "starting_structure": "a calculated one from the Alexandria database"}, "ground_state": {"method": "r²SCAN", "program": "our DFT code", "energy_above_hull_meV_per_atom": 75, "magnetic_order": "none"}, "notes_on_the_results": {"notes": ["The remaining notes are on the crystal's structure and ground state.", "The crystal lies 75 meV per atom above another structure of this formula, one from the Materials Project in space group I4/mcm."]}, "run_times": {"this_property": ["Our DFT code, r²SCAN single point with Bader charges (9 atoms, 637 k-points): 49 s on 4 vCPUs (Intel Xeon)."]}}